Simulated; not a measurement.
{"formula": "BaRhPtGe2", "space_group": "I-4m2", "property": "relaxed structure and formation energy", "method": {"name": "r²SCAN", "program": "our DFT code", "known_error": "On alloys and other crystals with few anions or none in our tests, it missed measured formation enthalpies by 0.05 eV per atom and volumes by 1.5% on average. Its competing phases and elements may have used any of our builds. Put on one zero, their energies agreed within 0.13 meV per atom in nine of ten, but about one magnetic run in fifty ended in another state."}, "notes": ["A learned potential took the relaxation's first steps, and DFT finished it. No distortion of lower symmetry was looked for, except any that an order of spins or orbitals brings, so the crystal may be unstable against one.", "The values with spin–orbit coupling rest on a further run, with no atom moved. All the others leave it out. In our tests on six compounds, our DFT code and VASP differed by 0.01 eV per atom on average in the coupling's effect on the formation energy.", "The hull is built from a list of measured and predicted phases of these elements, in the same method. Most of those were relaxed by a learned potential and then loosely by DFT, which in a few left the potential's cell as it was.", "In our tests the cohesive energies of 22 transition metals missed by 0.4 eV per atom on average, and a compound carries its elements' errors in proportion.", "The states at the Fermi level are averaged over about 0.1 eV.", "The formation energy is relative to bcc Ba, fcc Rh, fcc Pt and diamond Ge.", "Our list of phases has no other structure of this formula, so none was compared."], "values": {"formation_energy_eV_per_atom": -0.791, "energy_above_hull_meV_per_atom": 47, "cohesive_energy_eV_per_atom": 4.97, "band_gap_eV": 0.0, "states_at_fermi_level_per_eV_per_atom": 0.43, "unenhanced_sommerfeld_coefficient_mJ_per_K2_per_mol_of_atoms": 1.01, "density_g_per_cm3": 8.77, "volume_Å3_per_atom": 22.0, "magnetic_order": "none", "formation_energy_with_spin_orbit_eV_per_atom": -0.78, "band_gap_with_spin_orbit_eV": 0.0, "states_at_fermi_level_with_spin_orbit_per_eV_per_atom": 0.43, "dimensions_of_bonding": 3, "is_polar": false, "nearest_neighbours_Å": {"Pt–Ge": 2.47, "Rh–Ge": 2.47, "Ba–Ge": 3.46}, "neighbours": {"Ba": "8 Ge at 3.46 Å, 4 Rh at 3.86 Å, 4 Pt at 3.86 Å and 4 Ba at 4.10 Å", "Rh": "4 Ge at 2.47 Å and 4 Pt at 2.90 Å", "Pt": "4 Ge at 2.47 Å, 4 Rh at 2.90 Å and 4 Ba at 3.86 Å", "Ge": "2 Rh at 2.47 Å, 2 Pt at 2.47 Å and 4 Ba at 3.46 Å"}, "shortest_distances_of_other_pairs_Å": {"Ge–Ge": 3.79}, "lowest_mixture_of_other_formulas": [{"formula": "BaPtGe", "space_group": "P2_13", "share_of_atoms": 0.48, "formation_energy_eV_per_atom": -1.021, "structure_is_from": "the Materials Project"}, {"formula": "Rh3PtGe4", "space_group": "Pm", "share_of_atoms": 0.32, "formation_energy_eV_per_atom": -0.572, "structure_is_from": "OQMD"}, {"formula": "BaRh2Ge2", "space_group": "I4/mmm", "share_of_atoms": 0.2, "formation_energy_eV_per_atom": -0.824, "structure_is_from": "the Materials Project"}], "energy_above_that_mixture_meV_per_atom": 47}, "structure": {"cell": {"a": 4.1, "c": 13.083}, "sites": [["Ba", "2a", 0, 0, 0], ["Rh", "2c", 0, 0.5, 0.25], ["Pt", "2d", 0, 0.5, 0.75], ["Ge", "4e", 0, 0, 0.355]], "relaxed_in": "r²SCAN", "before_relaxation": {"source": "a calculated one from the Alexandria database", "space_group": "I-4m2", "cell": {"a": 4.158, "c": 12.868}, "sites": [["Ba", "2a", 0, 0, 0], ["Rh", "2c", 0, 0.5, 0.25], ["Pt", "2d", 0, 0.5, 0.75], ["Ge", "4e", 0, 0, 0.3578]]}}, "notes_on_the_results": {"notes": ["No lower state came from starting with parallel or opposed spins."]}, "run_times": {"relaxation_and_ground_state": ["The learned potential PET-MAD, first guess at the structure, which DFT may not use (5 atoms): 10 s on 4 vCPUs (Intel Xeon).", "Our DFT code, r²SCAN single point, 8 runs: from 9 s (5 atoms, 288 k-points, light settings) to 30 s (10 atoms, 144 k-points, spin-polarised, light settings) on 4 vCPUs (AMD EPYC), summing to 2.2 min.", "Our DFT code, r²SCAN single point (10 atoms, 144 k-points, spin-polarised, light settings): 14 s on 16 vCPUs (AMD EPYC).", "Our DFT code, r²SCAN relaxation (5 atoms, 400 k-points, 5 steps): 20 s on 4 vCPUs (AMD EPYC).", "Our DFT code, r²SCAN single point with band energies (5 atoms, 400 k-points, bands at 184 k-points): 25 s on 4 vCPUs (AMD EPYC).", "Our DFT code, r²SCAN single point with density of states (5 atoms, 147 k-points, 1,176-point k-mesh for the density of states): 15 s on 4 vCPUs (AMD EPYC).", "Our DFT code, r²SCAN+SOC single point with density of states (5 atoms, 147 k-points, 1,176-point k-mesh for the density of states): 19 s on 16 vCPUs (AMD EPYC).", "Together these used 22 vCPU-minutes."]}}